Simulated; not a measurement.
{"formula": "Sc3HfZn8", "space_group": "P3m1", "property": "Bader charges", "method": {"name": "r²SCAN, with Bader's analysis of the density", "program": "our DFT code", "known_error": "In our tests on over 100 crystals, our DFT code's and VASP's mean charges of an element differed by 0.01 e in the median, and by about 0.3 e at most, in perchlorates, where our DFT code's match a calculation with all the electrons."}, "notes": ["Sites are numbered by element in the order of the structure's list, and are given only where an element's atoms differ by 0.05 e or more.", "A Bader charge is not an oxidation state: in a salt it's usually smaller, and in an alloy it also counts how the atoms share the space.", "Our own script averages the atoms' charges, and gives any maximum of the density on a bond between two like atoms of a non-metal or metalloid to those atoms.", "Electrons between the atoms, as in an electride, count as an atom's unless the density has a maximum there.", "The values leave out spin–orbit coupling.", "The remaining notes are on the crystal's structure and ground state.", "r²SCAN can give a metal moments that are too large, or that the real one lacks, and can choose the wrong order."], "structure": {"cell": {"a": 5.209, "c": 8.387}, "sites": [["Sc", "1a", 0, 0, 0], ["Sc", "1a", 0, 0, 0.3772], ["Sc", "1b", "1/3", "2/3", 0.5067], ["Hf", "1b", "1/3", "2/3", 0.8757], ["Zn", "1c", "2/3", "1/3", 0.438], ["Zn", "1c", "2/3", "1/3", 0.9381], ["Zn", "3d", 0.4954, 0.5046, 0.1876], ["Zn", "3d", 0.8373, 0.1627, 0.6908]], "relaxed_in": "r²SCAN", "starting_structure": "a calculated one from the Alexandria database"}, "values": {"mean_charges_e": {"Sc": 1.43, "Hf": 1.01, "Zn": -0.66}, "charges_of_unlike_sites_e": {"Zn1": -0.76, "Zn2": -0.58, "Zn3": -0.68, "Zn4": -0.64}, "mean_basin_volumes_Å3": {"Sc": 12.3, "Hf": 18.1, "Zn": 17.7}}, "ground_state": {"method": "r²SCAN", "program": "our DFT code", "energy_above_hull_meV_per_atom": 29, "magnetic_order": "ferromagnetic"}, "run_times": {"this_property": ["Our DFT code, r²SCAN single point with Bader charges (12 atoms, 450 k-points, spin-polarised): 85 s on 16 vCPUs (Intel Xeon)."]}}